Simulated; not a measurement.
{"formula": "MgIn2N2", "space_group": "R-3m", "property": "surface energy and band edges", "of": {"face": "(0 0 0 1)", "termination": "In, with N at 1.14 Å beneath it as cut"}, "method": {"name": "r²SCAN on a slab, with HSE06 for the band edges that are marked so", "program": "dft", "known_error": "In our tests on ten faces, ionisation energies were on average 0.4 eV off in HSE06 and 0.8 in r²SCAN, and up to 1.1 and 1.7 too low (MgO), and seven faces' affinities 0.3 and 0.4 eV off on average, and up to 0.9 and 1.2; the surface energy is untested."}, "notes": ["The band edges given are the crystal's own.", "The surface stress is rough: in our test on one face of a metal, it went from 0.8 to 1.9 N/m with the mesh and the thickness.", "The cut breaks 10.6 In–In (2.81 Å) bonds per nm², for the two new faces together.", "The slab is bare and stoichiometric. A learned potential (PET-OMat) chose its cut and starting positions, from which r²SCAN relaxed it, with its middle held. A reconstruction may have been missed."], "caution": "Some of these results are doubtful; see the notes after them.", "structure": {"cell": {"a": 3.305, "c": 23.084}, "sites": [["Mg", "3a", 0, 0, 0], ["In", "6c", 0, 0, 0.4391], ["N", "6c", 0, 0, 0.2769]], "relaxed_in": "r²SCAN", "starting_structure": "a calculated one from the Alexandria database", "slab": {"atoms": 15, "thickness_A": 23.1, "surface_cell": {"a": 3.31, "b": 3.31, "gamma": 120.0}}}, "values": {"surface_energy_J_per_m2": 1.63, "ionisation_energy_eV": 5.18, "electron_affinity_eV": 4.6, "ionisation_energy_hse06_eV": 5.47, "electron_affinity_hse06_eV": 4.43, "work_function_eV": 4.62, "gap_at_face_eV": 0.0, "tensile_surface_stress_averaged_over_directions_N_per_m": 1.6, "outer_atoms_move_out_from_slab_middle_A": {"In": 0.02}}, "ground_state": {"method": "r²SCAN", "program": "dft", "energy_above_hull_meV_per_atom": 12, "magnetic_order": "none"}, "notes_on_the_results": {"notes": ["The face has states of its own at the Fermi level. Moments or a larger reconstruction could open a gap and lower the energy.", "HSE06 was run on a mesh that is coarse for a slab with no gap, so its band edges are less sure.", "The remaining notes are on the crystal's structure and ground state.", "At its size, the gap in r²SCAN is typically 20 to 40% too narrow, by our tests, and can be under half the real one."]}, "run_times": {"this_property": ["The learned potential PET-OMat, first guess at the structure, which DFT may not use (5 atoms): 10 s on 4 vCPUs (AMD EPYC).", "The learned potential PET-OMat, screening and relaxations of candidate slabs, 3 runs (at most 128 atoms): from 22 s (1 face) to 2.7 min (13 faces) on 16 vCPUs (AMD EPYC), summing to 4.0 min.", "r²SCAN relaxation in a fixed cell (30 atoms, 10 k-points, cell with vacuum, 5 steps): 11 s on 16 vCPUs (Intel Xeon).", "r²SCAN single point (30 atoms, 36 k-points, cell with vacuum): 13 s on 16 vCPUs (AMD EPYC).", "r²SCAN single point (5 atoms, 504 k-points): 13 s on 4 vCPUs (Intel Xeon 6975P-C).", "r²SCAN relaxation in a fixed cell, 5 runs (cell with vacuum): from 8 s (15 atoms, 121 k-points, 2 steps) to 58 s (35 atoms, 55 k-points, 4 steps) on 16 vCPUs (AMD EPYC), summing to 2.2 min.", "r²SCAN relaxation in a fixed cell, 2 runs (10 atoms, cell with vacuum, 4 steps): 7 s (25 k-points) and 8 s (121 k-points) on 4 vCPUs (Intel Xeon 6975P-C).", "r²SCAN single point, 5 runs (cell with vacuum): from 10 s (25 atoms, 21 k-points) to 78 s (35 atoms, 119 k-points) on 16 vCPUs (AMD EPYC), summing to 2.8 min.", "r²SCAN single point, 5 runs: from 8 s (10 atoms, 49 k-points, cell with vacuum) to 62 s (5 atoms, 2,737 k-points) on 4 vCPUs, summing to 2.7 min.", "r²SCAN single point with band energies (40 atoms, 36 k-points, bands at 28 k-points, cell with vacuum): 38 s on 16 vCPUs (AMD EPYC).", "r²SCAN single point with band energies, 2 runs (5 atoms, bands at 1 k-point): 5 s (100 k-points) and 6 s (256 k-points) on 4 vCPUs (AMD EPYC).", "HSE06 single point with band energies (5 atoms, 256 k-points, bands at 3 k-points): 14 s on 16 vCPUs (AMD EPYC).", "HSE06 single point, 3 runs (cell with vacuum): from 17 s (10 atoms, 49 k-points) to 82 s (25 atoms, 21 k-points) on 16 vCPUs (AMD EPYC), summing to 2.2 min.", "Together these used 3.6 vCPU-hours.", "These runs were for 3 cuts of its faces together."]}}